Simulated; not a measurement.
{"formula": "C5H9NO6P2S", "space_group": "P-1", "property": "orbital make-up of the electronic states", "method": {"name": "r²SCAN+rVV10, with Löwdin's projections of the states", "program": "our DFT code", "known_error": "In our tests on 61 crystals, our DFT code and VASP agreed within 0.05 eV on a centre and 1 point on a share nine times in ten, but another choice of orbitals often changes a share by 10 to 60% of itself, and typically moves a centre by 0.1 eV, or by 0.3 for an early metal's d and 0.7 for a metal's p."}, "notes": ["Our DFT code projects the states on free atoms' orbitals, made orthogonal by Löwdin's method, and our own script averages over energy, so counts and shares are approximate.", "A shell's centre is the mean energy of the middle 80% of its filled states, over all its element's atoms, and its marks are the means around their 10% and 90% points. Its count includes its share of the bonds, so a formally empty shell has one too.", "Energies are from the valence-band top, and states are counted down to −12 eV. A shell may have gaps between its marks, so its centre is a mean and needn't be a level. Weight in a distant band can pull a mark far out, and the centre too.", "The shares of the highest filled and the lowest empty state are means over any states that are degenerate with them. Those within 0.3 eV can differ, since a flatter band nearby can outweigh that state.", "The rest of the states lies in shells that aren't named, such as most elements' outer s, or in no orbital, as between the atoms.", "The remaining notes are on the crystal's structure and ground state.", "In a crystal of molecules, the gap in r²SCAN+rVV10 was typically 35 to 45% narrower than by G₀W₀ in our tests."], "caution": "Some of these results are doubtful; see the notes after them.", "structure": {"cell": {"a": 7.158, "b": 8.345, "c": 8.826, "alpha": 109.44, "beta": 107.33, "gamma": 97.45}, "sites": [["C", "2i", 0.0805, 0.1894, 0.3929], ["C", "2i", 0.1749, 0.1522, 0.2607], ["C", "2i", 0.2267, 0.3179, 0.5741], ["C", "2i", 0.2666, 0.9829, 0.0478], ["C", "2i", 0.3321, 0.1428, 0.0483], ["H", "2i", 0.0151, 0.0644, 0.3942], ["H", "2i", 0.0442, 0.7526, 0.6476], ["H", "2i", 0.108, 0.8823, 0.1833], ["H", "2i", 0.2381, 0.6599, 0.4096], ["H", "2i", 0.2707, 0.8563, 0.9642], ["H", "2i", 0.2925, 0.4395, 0.566], ["H", "2i", 0.3106, 0.5877, 0.9723], ["H", "2i", 0.3854, 0.9503, 0.5695], ["H", "2i", 0.3968, 0.1753, 0.9632], ["P", "2i", 0.0896, 0.3853, 0.7188], ["P", "2i", 0.4404, 0.2375, 0.6645], ["O", "2i", 0.0471, 0.2532, 0.7909], ["O", "2i", 0.1046, 0.5811, 0.3929], ["O", "2i", 0.2141, 0.5729, 0.8537], ["O", "2i", 0.3451, 0.0471, 0.646], ["O", "2i", 0.4334, 0.781, 0.4494], ["O", "2i", 0.4574, 0.6406, 0.15], ["N", "2i", 0.1797, 0.9919, 0.1685], ["S", "2i", 0.2799, 0.3026, 0.1991]], "relaxed_in": "r²SCAN+rVV10", "starting_structure": "a measured one from the Crystallography Open Database"}, "values": {"filled_shells": {"C 2p": {"electrons_per_atom": 2.9, "centre_eV": -4.66, "lower_mark_eV": -9.2, "upper_mark_eV": -0.7}, "H 1s": {"electrons_per_atom": 0.6, "centre_eV": -6.33, "lower_mark_eV": -10.1, "upper_mark_eV": -2.9}, "P 3p": {"electrons_per_atom": 1.3, "centre_eV": -5.39, "lower_mark_eV": -9.2, "upper_mark_eV": -2.7}, "O 2p": {"electrons_per_atom": 5.0, "centre_eV": -2.96, "lower_mark_eV": -7.5, "upper_mark_eV": -0.9}, "N 2p": {"electrons_per_atom": 3.5, "centre_eV": -6.18, "lower_mark_eV": -9.8, "upper_mark_eV": -1.8}, "S 3p": {"electrons_per_atom": 3.6, "centre_eV": -3.26, "lower_mark_eV": -7.6, "upper_mark_eV": -1.2}}, "shares_within_0.3_eV_of_the_valence_band_top_percent": {"C 2p": 76, "S 3p": 10, "O 2p": 9, "H 1s": 2, "N 2p": 2, "the rest": 1}, "shares_within_0.3_eV_of_the_conduction_band_bottom_percent": {"C 2p": 55, "S 3p": 21, "N 2p": 14, "H 1s": 3, "O 2p": 1, "the rest": 6}, "shares_of_the_highest_filled_state_percent": {"C 2p": 77, "O 2p": 9, "S 3p": 9, "N 2p": 2, "H 1s": 2, "the rest": 1}, "shares_of_the_lowest_empty_state_percent": {"C 2p": 54, "S 3p": 23, "N 2p": 11, "H 1s": 3, "the rest": 7}}, "ground_state": {"method": "r²SCAN+rVV10", "program": "our DFT code", "energy_above_hull_meV_per_atom": 131, "magnetic_order": "none"}, "notes_on_the_results": {"notes": ["What a shell has below the lowest energy that is counted, as in the 2s bands of N, O and F, is left out, so its count can be short. That limit may run through a band here, so the marks and centres of H 1s may depend on it."]}, "run_times": {"this_property": ["Our DFT code, r²SCAN+rVV10 single point with density of states (48 atoms, 4×4×4 k-mesh, 504-point k-mesh for the density of states): 1.8 min on 16 vCPUs (AMD EPYC)."]}}